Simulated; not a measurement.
{"formula": "Ca2Si2O5(OH)2·H2O", "space_group": "Fdd2", "property": "Bader charges", "method": {"name": "r²SCAN, with Bader's analysis of the density", "program": "our DFT code", "known_error": "In our tests on over 100 crystals, our DFT code's and VASP's mean charges of an element differed by 0.01 e in the median, and by about 0.3 e at most, in perchlorates, where our DFT code's match a calculation with all the electrons."}, "notes": ["Sites are numbered by element in the order of the structure's list, and are given only where an element's atoms differ by 0.05 e or more.", "A Bader charge is not an oxidation state: in a salt it's usually smaller, and in an alloy it also counts how the atoms share the space.", "Our own script averages the atoms' charges, and gives any maximum of the density on a bond between two like atoms of a non-metal or metalloid to those atoms.", "The remaining notes are on the crystal's structure and ground state.", "The gap in r²SCAN is typically 20 to 30% too narrow, by our tests."], "values": {"mean_charges_e": {"Ca": 1.65, "H": 0.64, "Si": 3.31, "O": -1.56}, "charges_of_unlike_sites_e": {"O1": -1.71, "O2": -1.31, "O3": -1.6, "O4": -1.53, "O5": -1.61}, "mean_basin_volumes_Å3": {"Ca": 11.9, "H": 1.5, "Si": 2.8, "O": 16.1}}, "structure": {"cell": {"a": 11.066, "b": 19.787, "c": 5.991}, "sites": [["Ca", "16b", 0.0895, 0.1743, 0], ["H", "16b", -0.0021, 0.1826, 0.4824], ["H", "16b", 0.047, 0.0294, 0.075], ["Si", "16b", 0.09, 0.0662, 0.4975], ["O", "8a", 0, 0, 0.4988], ["O", "8a", 0, 0, 0.9733], ["O", "16b", 0.0331, 0.124, 0.653], ["O", "16b", 0.0334, 0.2859, 0.8621], ["O", "16b", 0.1217, 0.0877, 0.2476]], "relaxed_in": "r²SCAN", "starting_structure": "a measured one from the Crystallography Open Database"}, "ground_state": {"method": "r²SCAN", "program": "our DFT code", "energy_above_hull_meV_per_atom": 0, "magnetic_order": "none"}, "run_times": {"this_property": ["Our DFT code, r²SCAN single point with Bader charges (32 atoms, 160 k-points): 20 s on 16 vCPUs (AMD EPYC)."]}}